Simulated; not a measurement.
{"property": "hyperfine couplings of a paramagnetic defect, as ESR and ENDOR would see them", "host": "monoclinic HfO₂", "formula": "HfO2", "defect": "C on a site of O next to La on a site of Hf", "symbol": "C_O–La_Hf", "charge": 2, "spin_S": "1/2", "lies_on": "site 2 of O's 2 kinds (3 Hf at a mean 2.08 Å in the crystal)", "method": "Every coupling is calculated by DFT, and not measured, in the plane-wave PAW program VASP 6.6.1 (a patched build), with the tensors as in Szász, Hornos, Marsman and Gali (Phys. Rev. B 88, 075202). Each is under its method's name: the screened hybrid HSE06; DD-PBE0, an unscreened hybrid with a share of 1/ε∞ = 0.22 of exact exchange (with ε∞ from r²SCAN in our DFT code); the meta-GGA r²SCAN; or the GGA PBEsol. With less exact exchange a trapped carrier tends to spread further. The cell has 144 sites, on r²SCAN's lattice from our DFT code, with the Γ point alone, a cutoff of 400 eV and the PAW files C, Hf_sv, La_GW and O. The starting structure and the spin came from an earlier search over sites, shapes and spins, in r²SCAN and HSE06 in our DFT code. HSE06 relaxed it at that spin, aiming at forces under 0.05 eV/Å. Each method was then made self-consistent at that one structure and spin, from HSE06's orbitals. The contact term includes VASP's perturbative term for the core's polarisation at C and O, which VASP finds with a GGA's potential in every method. It leaves out the frozen core's polarisation at Hf and La. No quadrupole coupling is given for La and Hf, as the field gradient there depends too much on the PAW file or on spin–orbit coupling. The calculation is scalar-relativistic, with no spin–orbit coupling, and so has no g shift and no orbital term. It has no vibrations either. Nuclear spins, moments and abundances are from EasySpin's table, after Stone (IAEA INDC(NDS)-0658 and 0650).", "lab_check": "For nuclei other than transition-metal guests' own, the method passed its check against 73 measured couplings of 45 centres: HSE06's median error in a coupling's size was 7%, with 65 within 30%. DD-PBE0's was 7%, r²SCAN's 10% and PBEsol's 19%. HSE06's median error in 16 measured quadrupole couplings' sizes was 8%, and 58 of 71 centres had the point group of their source's model. Signs weren't checked, and many of the measured values were read from abstracts or from others' tables. Another 8 measured centres have no finished calculation.", "known_error": "In tests in HSE06 on a few centres, the largest coupling of the atom with the most spin changed by up to 7% in a cell twice as large (5 centres, in SiC, AlN, Si₃N₄ and HfO₂), by up to 3% with a higher cutoff and finer grids (9 centres), and by under 1% when relaxed further (10). In the first two of those tests, weaker couplings changed by up to 11% and 6%. All of those were at the Γ point. For five more centres in smaller cells of InGaZnO₄, In₂O₃ and ZnO, three of them at a mean-value point, the higher cutoff and finer grids changed none by over 4%. In narrower gaps the spin reaches further, and the errors are larger: for Se⁺ in Si, in PBEsol, 512 sites on a mesh changed the nearest Si's coupling by about 20%, and a weaker one by over a factor of two. Each PAW file was tested on a few small radicals or free ions, against all-electron X2C in PySCF in the same functional, with the coupling's operator by our own code. Each isotope below has VASP's error in a for the worst test with s-like spin, and for the worst with pure p or d spin, whose a comes from polarisation alone, where there was such a test. Those errors are percentages of the all-electron HSE06 value, and a positive one lies on the side away from zero. With p or d spin, much of r²SCAN's and PBEsol's difference from HSE06 in a is this error in the core's treatment, so b and the atoms' spins compare the functionals more fairly. The field gradients weren't tested in that way. Quadrupole couplings of B, Zn, Ga, Ge and In may be somewhat off. Searching 61 defects again, with three times the random moves, found a lower state at 7 of their 183 stable charges (4%).", "definitions": "Couplings are for H = S·A·I, with the state's whole spin S, and include the sign of the isotope's magnetic moment. The isotropic part a is the contact term. The axial part b is half of the dipolar principal value of largest size, so an axial tensor has a + 2b along its axis and a − b across it. At g = 2, 28.0 MHz splits a line by 1 mT. Vzz is the electric field gradient's principal value of largest size, and η is |Vxx − Vyy|/|Vzz|. In the methods other than HSE06, b and Vzz are from the principal values whose axes lie nearest to HSE06's. An atom's spin is the net spin, in electrons, of all the space that is nearer to it than to any other atom, so a vacancy's is shared among its neighbours. The parts by angular momentum are those within its PAW sphere, which misses much of a diffuse orbital and can take in some of a neighbour's. Places are in Å from the defect's middle. They and the axes are in the Cartesian frame of the primitive cell below. A small v is a vacancy.", "structure_in_HSE06": {"in_words": "One C lies between the sites, with 2 O at 1.40 to 1.42 Å and 2 Hf at 2.37 to 2.47 Å. One La lies on a 7-fold site of Hf, with 7 O at 2.23 to 2.90 Å. A 3-fold site of O is empty, 2.04 Å from the C and 1.82 Å from the La. Those two atoms are 3.22 Å apart.", "atoms_as_element_x_y_z_spin": ["C -0.33 -1.42 -0.87 0.63", "La 0.94 1.15 0.60 0.01", "O -0.27 -0.71 -2.07 0.10", "O 0.11 -2.74 -1.17 0.08", "Hf -1.83 -1.42 0.97 0.02", "O -0.14 2.98 1.29 0.00", "O -0.81 -0.29 2.42 0.00", "O 1.94 -0.30 2.05 0.00", "O -2.74 -0.15 -0.60 0.01", "O 0.25 1.91 -1.54 0.00", "Hf -1.52 1.10 -1.81 0.00", "O 2.39 -0.30 -0.72 0.03", "O 2.26 2.42 2.24 0.00", "Hf 1.78 -1.66 -2.12 0.03", "O 2.69 2.50 -0.52 0.00", "O -0.15 -2.54 1.44 0.01", "O -2.55 -2.79 -0.45 0.02", "O -2.39 2.46 -0.46 0.00"]}, "spin_on_all_atoms_by_element": {"HSE06": {"C": 0.62, "Hf": 0.08, "La": 0.01, "O": 0.28}, "DD-PBE0": {"C": 0.62, "Hf": 0.08, "La": 0.01, "O": 0.28}, "r²SCAN": {"C": 0.62, "Hf": 0.09, "La": 0.01, "O": 0.28}, "PBEsol": {"C": 0.55, "Hf": 0.12, "La": 0.02, "O": 0.32}}, "isotopes": {"¹³C": {"I": "1/2", "γ/2π_MHz/T": 10.708, "natural_abundance_percent": 1.07, "tests_on_radicals": {"with s-like spin": {"all_electron_a_in_HSE06_MHz": 288, "VASP's_error_percent": {"HSE06": 1, "r²SCAN": 9, "PBEsol": 5}}, "with pure p spin": {"all_electron_a_in_HSE06_MHz": 83.2, "VASP's_error_percent": {"HSE06": 5, "r²SCAN": 40, "PBEsol": 19}}, "VASP's_error_in_b_in_HSE06_percent": 3}}, "¹³⁹La": {"I": "7/2", "γ/2π_MHz/T": 6.061, "Q_barn": 0.2, "natural_abundance_percent": 99.91, "tests_on_radicals": {"with pure d spin": "none", "with s-like spin": {"all_electron_a_in_HSE06_MHz": 2920, "VASP's_error_percent": {"HSE06": -8, "r²SCAN": -11, "PBEsol": -17}}, "VASP's_error_in_b_in_HSE06_percent": -2}}, "¹⁷O": {"I": "5/2", "γ/2π_MHz/T": -5.774, "Q_barn": -0.0256, "natural_abundance_percent": 0.038, "tests_on_radicals": {"with s-like spin": {"all_electron_a_in_HSE06_MHz": -275, "VASP's_error_percent": {"HSE06": 3, "r²SCAN": 15, "PBEsol": 6}}, "with pure p spin": {"all_electron_a_in_HSE06_MHz": -58.8, "VASP's_error_percent": {"HSE06": 5, "r²SCAN": 69, "PBEsol": 19}}, "VASP's_error_in_b_in_HSE06_percent": 2}}, "¹⁷⁷Hf": {"I": "7/2", "γ/2π_MHz/T": 1.728, "Q_barn": 3.37, "natural_abundance_percent": 18.6, "tests_on_radicals": {"with pure d spin": "none", "with s-like spin": {"all_electron_a_in_HSE06_MHz": 511, "VASP's_error_percent": {"HSE06": 10, "r²SCAN": 10, "PBEsol": 12}}, "VASP's_error_in_b_in_HSE06_percent": -7}}}, "about_the_shells": "No symmetry was imposed on the runs. The approximate point group has those of the crystal's operations that keep the nearby atoms within 0.07 Å (0.2 Å in a flexible network, if its bonds match), and the main spins and their couplings within 15%, in HSE06 or on a mesh if one was run. Spins and tensors are averaged over it, since the supercell and its k-point often have less symmetry than the defect. Where they split like nuclei by more than that, the group found is too low. A shell is the nuclei of one element that lie about as far from the defect's middle and whose principal values match within about 5% of the largest, by symmetry or by chance. Its values are their mean, and its place, neighbours and axis are those of one of them. Only the defect's own atoms, those with the most spin and the most strongly coupled are given, and none that lies nearly as close to the defect's image in the next cell. The values are for one frozen structure, whose spin can be gathered on fewer atoms than ESR finds. A real centre that hops or tunnels between like distortions shows their average, and one on another of the host's sites may differ.", "approximate_point_group": "C1", "shells": [{"nucleus": "¹³C", "count": 1, "role": "the defect's own and the one with the most spin in HSE06", "place_Å": "-0.33 -1.42 -0.87", "neighbours": "2 O at 1.40 to 1.42 Å and 2 Hf at 2.37 to 2.47 Å", "spin_on_each_atom": {"HSE06": 0.625, "DD-PBE0": 0.62, "r²SCAN": 0.621, "PBEsol": 0.552}, "spin_in_its_sphere_in_HSE06": {"s": 0.026, "p": 0.339}, "isotropic_a_MHz": {"HSE06": 104, "DD-PBE0": 99.9, "r²SCAN": 165, "PBEsol": 67.3}, "core's_part_of_a_in_HSE06_MHz": -76.3, "axial_b_MHz": {"HSE06": 67.6, "DD-PBE0": 67.1, "r²SCAN": 70.4, "PBEsol": 58.7}, "principal_values_in_HSE06_MHz": [239, 37.2, 35.2], "axis_of_b_in_HSE06": "0.94 0.28 0.19"}, {"nucleus": "¹³⁹La", "count": 1, "role": "the defect's own", "place_Å": "0.94 1.15 0.60", "from_the_nearest_atom_with_the_most_spin_Å": 3.22, "neighbours": "7 O at 2.23 to 2.90 Å", "spin_on_each_atom": {"HSE06": 0.012, "DD-PBE0": 0.012, "r²SCAN": 0.012, "PBEsol": 0.016}, "spin_in_its_sphere_in_HSE06": {"p": 0.002, "d": 0.004, "f": 0.001}, "isotropic_a_MHz": {"HSE06": 12.1, "DD-PBE0": 12.0, "r²SCAN": 12.4, "PBEsol": 14.7}, "axial_b_MHz": {"HSE06": 4.58, "DD-PBE0": 4.66, "r²SCAN": 4.58, "PBEsol": 5.1}, "principal_values_in_HSE06_MHz": [21.2, 7.72, 7.26], "axis_of_b_in_HSE06": "0.37 0.84 0.40"}, {"nucleus": "¹⁷O", "count": 1, "place_Å": "-0.27 -0.71 -2.07", "from_the_nearest_atom_with_the_most_spin_Å": 1.4, "neighbours": "1 C at 1.40 Å and 3 Hf at 2.22 to 2.39 Å", "spin_on_each_atom": {"HSE06": 0.104, "DD-PBE0": 0.104, "r²SCAN": 0.101, "PBEsol": 0.107}, "spin_in_its_sphere_in_HSE06": {"s": 0.002, "p": 0.072}, "isotropic_a_MHz": {"HSE06": -17.7, "DD-PBE0": -16.8, "r²SCAN": -27.5, "PBEsol": -9.71}, "core's_part_of_a_in_HSE06_MHz": 13.7, "axial_b_MHz": {"HSE06": -18.7, "DD-PBE0": -18.7, "r²SCAN": -17.6, "PBEsol": -18.0}, "principal_values_in_HSE06_MHz": [-55.0, 1.77, 0.27], "axis_of_b_in_HSE06": "0.90 0.25 0.37", "quadrupole_coupling_eQVzz/h_MHz": {"HSE06": -6.79, "DD-PBE0": -6.77, "r²SCAN": -6.78, "PBEsol": -6.27}, "η_in_HSE06": 0.43}, {"nucleus": "¹⁷O", "count": 1, "place_Å": "0.11 -2.74 -1.17", "from_the_nearest_atom_with_the_most_spin_Å": 1.42, "neighbours": "1 C at 1.42 Å and 3 Hf at 2.21 to 2.34 Å", "spin_on_each_atom": {"HSE06": 0.084, "DD-PBE0": 0.084, "r²SCAN": 0.083, "PBEsol": 0.088}, "spin_in_its_sphere_in_HSE06": {"s": 0.001, "p": 0.051}, "isotropic_a_MHz": {"HSE06": -11.7, "DD-PBE0": -11.1, "r²SCAN": -21.3, "PBEsol": -5.38}, "core's_part_of_a_in_HSE06_MHz": 9.81, "axial_b_MHz": {"HSE06": -13.9, "DD-PBE0": -13.9, "r²SCAN": -13.3, "PBEsol": -13.6}, "principal_values_in_HSE06_MHz": [-39.6, 3.06, 1.36], "axis_of_b_in_HSE06": "0.90 0.38 0.22", "quadrupole_coupling_eQVzz/h_MHz": {"HSE06": -7.72, "DD-PBE0": -7.7, "r²SCAN": -7.72, "PBEsol": -7.21}, "η_in_HSE06": 0.5}, {"nucleus": "¹⁷⁷Hf", "count": 1, "place_Å": "-1.45 -4.31 -1.66", "from_the_nearest_atom_with_the_most_spin_Å": 3.21, "neighbours": "7 O at 2.02 to 2.27 Å", "spin_on_each_atom": {"HSE06": 0.014, "DD-PBE0": 0.014, "r²SCAN": 0.015, "PBEsol": 0.017}, "spin_in_its_sphere_in_HSE06": {"s": 0.001, "p": 0.001, "d": 0.011}, "isotropic_a_MHz": {"HSE06": 30.5, "DD-PBE0": 30.9, "r²SCAN": 30.8, "PBEsol": 33.7}, "axial_b_MHz": {"HSE06": 2.01, "DD-PBE0": 2.05, "r²SCAN": 1.89, "PBEsol": 2.29}, "principal_values_in_HSE06_MHz": [34.5, 28.7, 28.2], "axis_of_b_in_HSE06": "0.68 0.69 0.24"}, {"nucleus": "¹⁷O", "count": 1, "place_Å": "-2.55 -2.79 -0.45", "from_the_nearest_atom_with_the_most_spin_Å": 2.65, "neighbours": "4 Hf at 2.10 to 2.23 Å", "spin_on_each_atom": {"HSE06": 0.021, "DD-PBE0": 0.022, "r²SCAN": 0.022, "PBEsol": 0.023}, "spin_in_its_sphere_in_HSE06": {"s": 0.001, "p": 0.012}, "isotropic_a_MHz": {"HSE06": -10.8, "DD-PBE0": -10.7, "r²SCAN": -12.3, "PBEsol": -9.21}, "core's_part_of_a_in_HSE06_MHz": 1.97, "axial_b_MHz": {"HSE06": -2.92, "DD-PBE0": -2.94, "r²SCAN": -3.11, "PBEsol": -3.02}, "principal_values_in_HSE06_MHz": [-16.7, -7.93, -7.9], "axis_of_b_in_HSE06": "0.80 0.49 -0.34", "quadrupole_coupling_eQVzz/h_MHz": {"HSE06": -1.0, "DD-PBE0": -1.0, "r²SCAN": -1.02, "PBEsol": -0.98}, "η_in_HSE06": 0.74}, {"nucleus": "¹⁷O", "count": 1, "place_Å": "2.39 -0.30 -0.72", "from_the_nearest_atom_with_the_most_spin_Å": 2.94, "neighbours": "3 Hf at 2.05 to 2.21 Å and 1 La at 2.44 Å", "spin_on_each_atom": {"HSE06": 0.028, "DD-PBE0": 0.028, "r²SCAN": 0.028, "PBEsol": 0.03}, "spin_in_its_sphere_in_HSE06": {"s": 0.001, "p": 0.014}, "isotropic_a_MHz": {"HSE06": -8.22, "DD-PBE0": -8.04, "r²SCAN": -9.78, "PBEsol": -6.28}, "core's_part_of_a_in_HSE06_MHz": 2.32, "axial_b_MHz": {"HSE06": -3.22, "DD-PBE0": -3.25, "r²SCAN": -3.49, "PBEsol": -3.34}, "principal_values_in_HSE06_MHz": [-14.7, -5.06, -4.94], "axis_of_b_in_HSE06": "0.82 0.50 -0.29", "quadrupole_coupling_eQVzz/h_MHz": {"HSE06": 0.59, "DD-PBE0": 0.6, "r²SCAN": 0.63, "PBEsol": 0.64}, "η_in_HSE06": 0.24}, {"nucleus": "¹⁷⁷Hf", "count": 1, "place_Å": "1.78 -1.66 -2.12", "from_the_nearest_atom_with_the_most_spin_Å": 2.47, "neighbours": "7 O at 2.04 to 2.26 Å and 1 C at 2.47 Å", "spin_on_each_atom": {"HSE06": 0.033, "DD-PBE0": 0.034, "r²SCAN": 0.035, "PBEsol": 0.047}, "spin_in_its_sphere_in_HSE06": {"d": 0.027}, "isotropic_a_MHz": {"HSE06": -10.4, "DD-PBE0": -9.61, "r²SCAN": -12.8, "PBEsol": -2.76}, "axial_b_MHz": {"HSE06": 1.72, "DD-PBE0": 1.73, "r²SCAN": 1.69, "PBEsol": 1.9}, "principal_values_in_HSE06_MHz": [-12.8, -11.4, -6.93], "axis_of_b_in_HSE06": "0.00 0.29 0.96"}], "agreement_between_methods": {"about": "Each is against HSE06. The overlap is 1 − Σ|s − s′|/Σ(|s| + |s′|) over all atoms, and is 1 where their spins are the same. The counts and the mean are over the shells above that have a principal value of 5 MHz or more in HSE06, and the mean is of the changes' sizes, in the principal value whose axis lies nearest to that of HSE06's largest. DD-PBE0 has nearly HSE06's share of exact exchange in this host, so their agreement is little test.", "DD-PBE0": {"overlap_of_the_atoms'_spins": 0.99, "shells_with_the_same_sign_of_a": "8 of 8", "same_strongest_shell": true, "mean_change_in_the_largest_principal_value_percent": 2}, "r²SCAN": {"overlap_of_the_atoms'_spins": 0.99, "shells_with_the_same_sign_of_a": "8 of 8", "same_strongest_shell": true, "mean_change_in_the_largest_principal_value_percent": 13}, "PBEsol": {"overlap_of_the_atoms'_spins": 0.93, "shells_with_the_same_sign_of_a": "8 of 8", "same_strongest_shell": true, "mean_change_in_the_largest_principal_value_percent": 20}}, "host_crystal": {"space_group": "P2_1/c", "primitive_cell_Å": ["5.1136 0.0000 -0.0068", "0.0000 5.1816 0.0000", "-0.8647 0.0000 5.2237"], "supercell_matrix": [[-1, 2, -1], [1, 2, 1], [2, -1, -1]], "nearest_image_Å": 12.4}, "run_times": ["a rough start in PBEsol or PBEsol+U, an HSE06 relaxation, and the couplings in HSE06 and then in the three other methods, in VASP (144 atoms): 9,003 s on 16 vCPUs (Intel Xeon)."]}